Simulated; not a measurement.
{"formula": "VAu2", "space_group": "Immm", "property": "relaxed structure and ground state", "method": {"name": "r²SCAN", "program": "ABINIT 10.8.3", "in_general": "The crystal is relaxed with density functional theory in ABINIT, a plane-wave PAW code, using r²SCAN, a meta-GGA functional, with spin. DFT starts from a learned potential's guess (PET-MAD or PET-OMat) where that lies near the starting structure, and from the starting structure too where the guess goes far. A few collinear magnetic orders are tried wherever a moment survives, and the relaxation keeps the starting symmetry unless such an order lowers it. All this is at 0 K, for perfectly ordered crystals, without zero-point energy, spin–orbit coupling, a Hubbard U or long-range dispersion forces. ABINIT's PAW files are the JTH set, which was made with PBE.", "caveats": ["In our tests r²SCAN made most magnetic metals' net moments too large, a few by over half. A weak moment can be several times too large, and even a large one may not be real.", "It is sometimes given in Amm2, a subgroup of this structure's Cmcm."]}, "notes": ["In our tests r²SCAN made most magnetic metals' net moments too large, a few by over half. A weak moment can be several times too large, and even a large one may not be real."], "structure": {"cell": {"a": 3.264, "b": 3.584, "c": 8.597}, "sites": [["V", "2a", 0, 0, 0], ["Au", "4i", 0, 0, 0.337]], "relaxed_in": "r²SCAN", "starting_structure": "a measured one from the Crystallography Open Database", "before_relaxation": {"space_group": "Cmcm", "cell": {"a": 8.482, "b": 4.81, "c": 4.684}, "sites": [["V", "4c", 0, 0.22, 0.25], ["Au", "8g", 0.17, 0.72, 0.25]]}}, "values": {"volume_Å3_per_atom": 16.76, "density_g_per_cm3": 14.69, "formation_energy_eV_per_atom": -0.166, "band_gap_eV": 0.0, "magnetic_order": "antiferromagnetic", "net_spin_moment_μB_per_formula_unit": 0.0, "largest_atomic_spin_moment_μB": 2.22}, "measured": ["Measured at an unlisted temperature, in space group Cmcm: a = 8.482 Å, b = 4.810 Å and c = 4.684 Å (Zeitschrift für Metallkunde 53, 433, 1962; COD 1510476). The relaxed volume is 5.2% larger. The relaxed crystal is more symmetric than the measured one: its cell's shape differs by strains of up to 5.0%, and its atoms are displaced by up to 0.16 Å. The measured crystal has twice as many atoms in its primitive cell."], "notes_on_the_results": {"notes": ["Relaxed VAu₂: space group Immm, 3 atoms in the primitive cell, 16.76 Å³ per atom, 14.69 g/cm³", "The crystal began in space group Cmcm with 6 atoms in the primitive cell, and ended within 0.03 Å of this higher symmetry.", "Neighbours: V has 10 Au (8 at 2.80 and 2 at 2.90 Å) and 2 V at 3.26 Å. Au has 5 V (4 at 2.80 and 1 at 2.90 Å) and 7 Au (1 at 2.80, 4 at 2.85 and 2 at 3.26 Å).", "DFT ends in this structure both from the starting structure and from a learned potential's guess.", "Formation energy: −0.166 eV per atom, from bcc V (space group Im-3m) and fcc Au (space group Fm-3m).", "Magnetism: antiferromagnetic, with no net moment. Spins are opposed in all of the V–V pairs at 3.26 Å and in none at 3.58 Å. The spins form alternating (1 0 −1) layers, 3.1 Å apart. The moments within atomic spheres, whose radii are about 0.4 of each atom's shortest bond and so grow with it, are V ±2.22 μB.", "This is the lowest state found from ten collinear starts. On the structure relaxed from parallel spins, rougher runs with fewer k-points give the states these energies in meV per V, by the share of V–V pairs that are opposed: this order (half at 3.40 Å, all at 4.81 Å and half at 4.98 Å), −113; half at 3.40 Å, half at 4.81 Å and half at 4.98 Å, −90; half at 3.40 Å, half at 4.81 Å and 1/4 at 4.98 Å, −87; half at 3.40 Å, half at 4.81 Å and 3/4 at 4.98 Å, −86; all at 3.40 Å, none at 4.81 Å and half at 4.98 Å, −46; parallel, 0. With each relaxed and with the full k-points, this state lies 121 meV per V below parallel spins. The list leaves out further states, from −70 up.", "Band gap (r²SCAN): none, so it is a metal. The density of states at the Fermi level, averaged over about 0.1 eV, is 0.42 per eV per atom."]}, "run_times": {"this_calculation": ["ABINIT, r²SCAN single point, 16 runs: from 93 s (6 atoms, 72 k-points, spin-polarised, light settings) to 3.9 h (24 atoms, 64 k-points, spin-polarised, light settings) on 16 vCPUs, summing to 7.6 h.", "The learned potential PET-OMat, finite-difference Hessian to precondition DFT's relaxation, 8 runs: from 7 s (6 atoms) to 11 s (12 atoms) on 4 vCPUs, summing to 70 s.", "ABINIT, r²SCAN relaxation, 8 runs (spin-polarised): from 11 min (6 atoms, 200 k-points, 4 steps) to 3.9 h (12 atoms, 96 k-points, 5 steps) on 16 vCPUs, summing to 11 h.", "ABINIT, r²SCAN single point with band energies (6 atoms, 480 k-points, bands at 634 k-points, spin-polarised): 33 min on 16 vCPUs (AMD EPYC).", "Together these used 307 vCPU-hours."]}}